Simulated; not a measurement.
{"formula": "Ca3Au3Al", "space_group": "C2/m", "property": "optical response and colour of a metal", "method": {"name": "r²SCAN", "program": "dft", "known_error": "In our tests on 21 metals, its reflectance near 633 nm missed the measured one by 4 percentage points in the median, but by 19 to 28 in copper, TiN and AuAl₂, and in an earlier test by 38 in VN."}, "notes": ["The spectrum is that of independent particles, without local fields or spin–orbit coupling. The free electrons' damping isn't calculated, but taken as 0.1 eV. The transitions between bands are smeared by 0.1 eV, and their lifetimes, which would smooth peaks and dips, are left out.", "A reflectance is a flat surface's at normal incidence, and the colour is that of its mirror reflection in daylight. They and ε are means over polarisations. The film is free-standing and has that mean ε, and the sunlight is AM1.5G. The sphere is far smaller than the wavelength, and a value for a range is a mean over photon energy.", "r²SCAN puts the filled d bands of Au too high, so any transitions from them begin too low, in a true metal by some tenths of an eV.", "The lowest plasmon is taken as the first energy at which ε₁ rises through zero with an ε₂ under 2, or under 5 if that zero is sharp. The strongest peak of energy loss can lie far higher. Over 8 eV ε₁ often grazes zero, so the plasmon can be many eV wide, and another zero could have counted. Its energy hasn't been tested against measurement."], "caution": "The crystal's structure or ground state is in some doubt; see the notes after the results.", "values": {"unscreened_plasma_energy_of_free_electrons_eV": 3.42, "least_unscreened_plasma_energy_over_polarisations_eV": 2.38, "polarisation_of_plasmon_and_onset": "in the direction in which the crystal conducts best", "lowest_plasmon_eV": 9.24, "interband_onset_eV": null, "reflectance_percent": {"450 nm": 55, "550 nm": 60, "633 nm": 68, "650 nm": 69}, "permittivity_at_633_nm": {"ε1": -9.6, "ε2": 10}, "interband_ε2": {"0.5 eV": 93, "0.75 eV": 52, "1 eV": 36, "1.25 eV": 24, "1.5 eV": 17, "2 eV": 9.5, "3 eV": 5.6, "5 eV": 4.9}, "plasmonic_quality_−ε1/ε2_at_633_nm": 0.96, "colour_CIELAB": {"L*": 82, "a*": 4, "b*": 6, "C*": 7}, "sunlight_absorbed_by_an_opaque_piece_percent": 33, "daylight_through_a_10_nm_film_percent": 41, "width_of_hyperbolic_range_eV": 0.0, "absorption_of_a_small_sphere_in_water_um2_per_um3": {"400 to 700 nm": 34, "700 to 1350 nm": 4.9}, "mean_interband_ε2_from_800_to_2500_nm": 40}, "structure": {"cell": {"a": 11.24, "b": 4.305, "c": 14.884, "beta": 110.74}, "sites": [["Ca", "4i", 0.0182, 0, 0.3823], ["Ca", "4i", 0.1049, 0, 0.9213], ["Ca", "4i", 0.2435, 0, 0.2304], ["Au", "4i", 0.3628, 0, 0.4534], ["Au", "4i", 0.3831, 0, 0.9219], ["Au", "4i", 0.4609, 0, 0.7575], ["Al", "4i", 0.2633, 0, 0.5917]], "relaxed_in": "r²SCAN", "starting_structure": "a calculated one from the Alexandria database"}, "ground_state": {"method": "r²SCAN", "program": "dft", "energy_above_hull_meV_per_atom": 37, "magnetic_order": "none"}, "notes_on_the_results": {"notes": ["The free electrons' plasma energy is 3.42 eV (4.1 along b, 3.6 at 31° from c and 2.4 at 11° from a). The plasmon is given for light polarised in the direction in which the crystal conducts best. That polarisation's ε₁ first rises through zero at 3.76 eV, but with an ε₂ of 2.5 that is too damped to count as a plasmon. With such a loss a zero counts only if its width is under a fifth of its energy, and this one's width is 1.21 eV. The lowest zero that is sharp, or has little loss, is the plasmon at 9.24 eV.", "Up to 8 eV, the mean ε₂ of the transitions between bands has a local peak of 5.1 at 5.4 eV. For light polarised in the direction in which the crystal conducts best, the ε₂ of the transitions between bands is already over 1 at 0.3 eV, the lowest energy that is looked at, so no onset is given. A clear window, in which it stays under 1 just above the plasmon, is looked for only where the plasmon lies under 5 eV.", "At 633 nm, depending on the polarisation, the reflectance runs from 65 to 69%, a contrast of 4 points.", "Between 0.5 and 5 eV, a small sphere of it in water absorbs with its most prominent peak at 3.32 eV, where its cross-section for each volume is 79 μm² per μm³ and ε is −1.8 + 3.1i for the polarisation that absorbs most. The sphere's plasmon needs ε₁ near −3.5 and a small ε₂.", "From 3.77 eV to 4.40 eV, ε₁ is negative for one polarisation and positive for another, and that is the widest of several such stretches. But to count as hyperbolic it has to be larger in size than ε₂ in both, and no such range is 0.05 eV wide. Within that stretch it comes nearest at 3.95 eV, where ε is −1.4 + 3.6i perpendicular to the ab plane and 0.94 + 2.3i along b.", "The remaining notes are on the crystal's structure and ground state.", "Another structure of this formula, one built by analogy with a form of Ca₃Au₃In, in space group Pnma, lies 7 meV per atom below the crystal."]}, "run_times": {"this_property": ["r²SCAN single point with independent-particle optics (14 atoms, 200 k-points, 100-point k-mesh for the optics, 216 bands, k·p interpolation between the k-points): 53 s on 16 vCPUs (AMD EPYC)."]}}